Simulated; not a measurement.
{"formula": "La8PdAu2", "space_group": "C2/m", "property": "optical response and colour of a metal", "method": {"name": "r²SCAN", "program": "dft", "known_error": "In our tests on 21 metals, its reflectance near 633 nm missed the measured one by 4 percentage points in the median, but by 19 to 28 in copper, TiN and AuAl₂, and in an earlier test by 38 in VN."}, "notes": ["The spectrum is that of independent particles, without local fields or spin–orbit coupling. The free electrons' damping isn't calculated, but taken as 0.1 eV. The transitions between bands are smeared by 0.1 eV, and their lifetimes, which would smooth peaks and dips, are left out.", "A reflectance is a flat surface's at normal incidence, and the colour is that of its mirror reflection in daylight. They and ε are means over polarisations. The film is free-standing and has that mean ε, and the sunlight is AM1.5G. The sphere is far smaller than the wavelength, and a value for a range is a mean over photon energy.", "r²SCAN misplaces the f levels of La, so the transitions from or to them are unreliable.", "The lowest plasmon is taken as the first energy at which ε₁ rises through zero with an ε₂ under 2, or under 5 if that zero is sharp. The strongest peak of energy loss can lie far higher. Over 8 eV ε₁ often grazes zero, so the plasmon can be many eV wide, and another zero could have counted. Its energy hasn't been tested against measurement."], "values": {"unscreened_plasma_energy_of_free_electrons_eV": 2.4, "least_unscreened_plasma_energy_over_polarisations_eV": 2.14, "polarisation_of_plasmon_and_onset": "in the direction in which the crystal conducts best", "lowest_plasmon_eV": 10.8, "interband_onset_eV": null, "reflectance_percent": {"450 nm": 60, "550 nm": 66, "633 nm": 67, "650 nm": 67}, "permittivity_at_633_nm": {"ε1": -12, "ε2": 22}, "interband_ε2": {"0.5 eV": 96, "0.75 eV": 63, "1 eV": 47, "1.25 eV": 39, "1.5 eV": 33, "2 eV": 21, "3 eV": 8.5, "5 eV": 5.2}, "plasmonic_quality_−ε1/ε2_at_633_nm": 0.54, "colour_CIELAB": {"L*": 85, "a*": -1, "b*": 5, "C*": 5}, "sunlight_absorbed_by_an_opaque_piece_percent": 34, "daylight_through_a_10_nm_film_percent": 24, "width_of_hyperbolic_range_eV": 0.0, "absorption_of_a_small_sphere_in_water_um2_per_um3": {"400 to 700 nm": 19, "700 to 1350 nm": 3.9}, "mean_interband_ε2_from_800_to_2500_nm": 52}, "structure": {"cell": {"a": 19.3, "b": 5.26, "c": 7.068, "beta": 108.79}, "sites": [["La", "4i", 0.0894, 0, 0.4671], ["La", "4i", 0.1702, 0, 0.0103], ["La", "4i", 0.2981, 0, 0.6544], ["La", "4i", 0.4783, 0, 0.206], ["Pd", "2a", 0, 0, 0], ["Au", "4i", 0.3294, 0, 0.2558]], "relaxed_in": "r²SCAN", "starting_structure": "a calculated one from the Alexandria database"}, "ground_state": {"method": "r²SCAN", "program": "dft", "energy_above_hull_meV_per_atom": 27, "magnetic_order": "none"}, "notes_on_the_results": {"notes": ["The free electrons' plasma energy is 2.40 eV (2.5 along b, 2.5 at 12° from c and 2.1 at 31° from a). The plasmon is given for light polarised in the direction in which the crystal conducts best. That polarisation's ε₁ first rises through zero at 0.39 eV, but with an ε₂ of 100 that is too damped to count as a plasmon. The lowest zero that is sharp, or has little loss, is the plasmon at 10.80 eV.", "For light polarised in the direction in which the crystal conducts best, the ε₂ of the transitions between bands is already over 1 at 0.3 eV, the lowest energy that is looked at, so no onset is given. A clear window, in which it stays under 1 just above the plasmon, is looked for only where the plasmon lies under 5 eV.", "At 633 nm, depending on the polarisation, the reflectance runs from 65 to 71%, a contrast of 5 points by the unrounded values.", "The absorption of a small sphere of it in water has no strong, clear peak between 0.5 and 5 eV, but rises to 92 μm² per μm³ by 5 eV. The sphere's plasmon needs ε₁ near −3.5 and a small ε₂.", "From 0.3 eV, the lowest energy that is looked at, to 0.64 eV, ε₁ is negative for one polarisation and positive for another. But to count as hyperbolic it has to be larger in size than ε₂ in both, and no such range is 0.05 eV wide. Within that stretch it comes nearest at 0.31 eV, where ε is −18 + 130i along b and 17 + 158i nearly perpendicular to the bc plane."]}, "run_times": {"this_property": ["r²SCAN single point with independent-particle optics (11 atoms, 200 k-points, 100-point k-mesh for the optics, 267 bands, k·p interpolation between the k-points): 1.7 min on 16 vCPUs (AMD EPYC)."]}}